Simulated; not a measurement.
{"formula": "K2Ge(IO3)6", "space_group": "R-3", "property": "point defect", "of": {"defect": "C on O's site", "site": ["O", "18f", 0.0532, 0.5716, 0.3611]}, "method": {"name": "r²SCAN supercell at one k-point, searched from several starting structures in PBEsol, corrected for its size, and set against HSE06's band edges", "program": "VASP 6.6.1, with our DFT code for the band edges and the permittivity, and pydefect 0.10.1 for the correction", "known_error": "Twenty-four acceptors' levels were 0.26 eV from measured ones on average, and mostly too deep; formation energies were 0.5 eV off for Schottky and Frenkel pairs, nearly all in halides, and a like calculation of neutral oxygen vacancies was 0.8 eV off."}, "notes": ["The band edges are HSE06's, by our DFT code, 4.5 eV apart. Aligned by the mean electrostatic potential, HSE06's valence-band top lies 0.61 eV below r²SCAN's, and its conduction-band bottom 0.28 eV above r²SCAN's, whose gap is 3.64 eV with the supercell's settings. These values leave out spin–orbit coupling, which narrows the ground state's gap by 0.05 eV. Unless it is said below, a deep level stays put while those edges move, so its depth changes by that edge's shift.", "Only the nearest neighbours are listed, so longer bonds may be left out.", "The remaining notes are on the crystal's structure and ground state.", "The gap in r²SCAN is typically 20 to 30% too narrow, by our tests."], "caution": "Some of these results are doubtful; see the notes after them.", "values": {"stable_charges": null, "transition_levels": null, "formation_energy_with_fermi_level_at_valence_band_top_eV": null, "formation_energy_with_fermi_level_in_mid_gap_eV": null}, "structure": {"cell": {"a": 11.167, "c": 11.394}, "sites": [["K", "6c", 0, 0, 0.3244], ["Ge", "3a", 0, 0, 0], ["I", "18f", 0.0208, 0.4104, 0.7742], ["O", "18f", 0.0532, 0.5716, 0.3611], ["O", "18f", 0.0641, 0.5362, 0.1205], ["O", "18f", 0.0794, 0.1556, 0.1013]], "relaxed_in": "r²SCAN", "starting_structure": "a measured one from the Crystallography Open Database"}, "ground_state": {"method": "r²SCAN", "program": "our DFT code", "energy_above_hull_meV_per_atom": 0, "magnetic_order": "none"}, "notes_on_the_results": {"notes": ["Charges from +4 to −2 were calculated, in a supercell of 54 atoms whose images lie 10.0 Å apart. There, at one mean-value k-point, away from Γ, VASP relaxed 25 defect structures with PBEsol, and then, with r²SCAN, the best at each charge that the defect held. A relaxation stops, often at its first step in the second functional, once it is predicted to gain under 4 meV more in the first or 8 meV in the second, and that gain is counted. One that runs out of steps may have up to 50 meV left. The size correction (after Kumagai and Oba) uses a static permittivity of 11.4 to 13.1 by axis. Of three sites it is on the one that is lowest at a charge of −2, by 0.01 and 0.39 eV in PBEsol. Its other charges were started only there, and on another site its levels may differ.", "The defect's levels aren't settled, since at a charge of +4, −1 and −2 the whole cell rearranged. Started from the same rearrangement, the perfect supercell gains nothing that matters in PBEsol, so the rearrangement is the defect's own, and reaches too far for this cell.", "The study goes on without counting those runs of the defect, so none of the numbers below is settled. That leaves no calculated state at a charge of +4, though one there may be stable. It may lie far lower, so any formation energy below may be far too high, and any charge beyond those that were calculated is a guess. As the Fermi level rises through the gap, the defect's charge goes from +3 to +2, then +1, then 0. (+3/+2) lies 1.55 eV above the valence-band top and 2.98 eV below the conduction-band bottom. (+2/+1) lies 1.79 eV above the valence-band top and 2.74 eV below the conduction-band bottom. (+1/0) lies 2.29 eV above the valence-band top and 2.24 eV below the conduction-band bottom.", "At a charge of 0, it has 2 O at 1.24 to 1.28 Å, where O had 1 I at 1.81 Å (of which 1 I is now 3.29 Å away), and lies 1.3 Å off the site, and one O atom has moved 2.8 Å towards the defect's site. At a charge of +1, with one unpaired electron and 80% of the atoms' spin on three O, one C and one I, it has 2 O at 1.23 Å, where O had 1 I at 1.81 Å (of which 1 I is now 3.11 Å away), and lies 1.3 Å off the site, and one O atom has moved 2.7 Å towards the defect's site. At a charge of +2, it has 2 O at 1.25 Å, where O had 1 I at 1.81 Å (of which 1 I is now 2.71 Å away), and lies 1.3 Å off the site, and one O atom has moved 2.4 Å towards the defect's site. At a charge of +3, with one unpaired electron and 66% of the atoms' spin on one I, one C and one O, it has 2 O at 1.21 Å, where O had 1 I at 1.81 Å (of which 1 I is now 2.91 Å away), and lies 1.2 Å off the site, and one O atom has moved 2.6 Å towards the defect's site.", "Formation energy, not settled: 6.86 eV with the Fermi level in mid-gap (1.27 eV at the valence-band top and 6.89 eV at the conduction-band bottom), with chemical potentials, counted from the elements at 0 K, of −4.09 eV for C and 0.00 eV for O, in equilibrium with solid GeO₂ from the Materials Project, solid CO₂ from the Materials Project and solid KIO₃ from the Materials Project. By these energies the crystal can't form from I₂ and O₂ at 1000 K and 1 bar (−1.06 eV for I and −1.10 eV for O), so the growth that needs the least of those gases is taken, whether or not it is the best.", "At a charge of 0 the defect can capture a hole from the valence-band top, which frees 2.29 eV. Its luminescence isn't settled, since its levels aren't, so these numbers are only for information. The atoms then move, by 2.7 amu^½ Å in mass-weighted distance, and give 1.00 eV to phonons, so the emission peaks at 1.29 eV. Of that relaxation, 0.31 eV is the correction for the cell's size, mostly for the ions' polarisation beyond it. The motion and its forces are only those within the cell. By the forces that set off that motion, the phonons' mean energy is 61 meV, and so the Huang–Rhys factor is 16. That makes the band 0.58 eV wide at half its height in the cold, and 0.64 eV at 300 K. The two states' parabolas cross 0.41 eV up, which is the classical barrier to capture without light. Any error in HSE06's gap passes into these energies.", "At a charge of +4, −1 and −2 at least one starting structure didn't settle, or rearranged the whole cell, and is left out.", "These further numbers aren't settled. States at a charge of +4, −1 and −2 aren't counted, since the whole cell rearranged. If they are counted, then by r²SCAN's own states, at +4, +3, +2, +1, 0, −1 and −2, (+4/+3) lies 0.99 eV above the valence-band top, (0/−2) lies 1.25 eV below the conduction-band bottom and the uncounted state at a charge of −1 misses being stable by 0.44 eV."]}, "run_times": {"this_property": ["Our DFT code, HSE06 single point with band energies (27 atoms, 3×3×3 k-mesh, bands at 2 k-points): 2.0 min on 16 vCPUs (Intel Xeon).", "Our DFT code, r²SCAN single point with band energies (27 atoms, 54 k-points, bands at 4 k-points): 11 s on 16 vCPUs (Intel Xeon).", "Our DFT code, r²SCAN DFPT Γ-point phonons, permittivity and Born charges with their ground state (27 atoms, 3×3×3 k-mesh, further k-points of its own for the field's response): 81 s on 16 vCPUs (Intel Xeon).", "pydefect, finite-size charge corrections, 41 runs: 1 to 4 s each on 4 vCPUs, summing to 1.8 min.", "Its runs, timed or not, include those on the perfect crystal, and any on an element, but not those behind its hull of competing phases."]}}